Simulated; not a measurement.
{"formula": "Li4GeO4", "space_group": "Cmcm", "property": "point defect", "of": {"defect": "Ge vacancy"}, "method": {"name": "r²SCAN supercell at one k-point, searched from several starting structures in PBEsol, corrected for its size, and set against HSE06's band edges", "program": "VASP 6.6.1, with our DFT code for the band edges and the permittivity, and pydefect 0.10.1 for the correction"}, "notes": ["Charges from +4 to −4 were calculated, in a supercell of 72 atoms whose images lie 9.5 Å apart. There, at one mean-value k-point, away from Γ, VASP relaxed 68 defect structures with PBEsol, and then, with r²SCAN, the best at each charge that the defect held. A relaxation stops, often at its first step in the second functional, once it is predicted to gain under 4 meV more in the first or 8 meV in the second, and that gain is counted. One that runs out of steps may have up to 50 meV left. The size correction (after Kumagai and Oba) uses a static permittivity of 6.5 to 7.4 by axis.", "The remaining notes are on the crystal's structure and ground state.", "The gap in r²SCAN is typically 20 to 30% too narrow, by our tests."], "caution": "Some of these results are doubtful; see the notes after them.", "structure": {"cell": {"a": 7.754, "b": 7.307, "c": 6.038}, "sites": [["Li", "8e", 0.1612, 0, 0], ["Li", "8g", 0.1474, 0.2721, 0.25], ["Ge", "4c", 0, 0.6601, 0.25], ["O", "8f", 0, 0.2042, 0.5067], ["O", "8g", 0.1951, 0.5366, 0.25]], "relaxed_in": "r²SCAN", "starting_structure": "a measured one from the Crystallography Open Database"}, "values": {"host_band_gap_eV": 6.19, "stable_charges": [3, 2, 1, 0, -1, -2, -3, -4], "further_charges_may_be_stable": true, "transition_levels": [{"charges": "+3/+2", "above_valence_band_eV": 0.08, "below_conduction_band_eV": 6.11}, {"charges": "+2/+1", "above_valence_band_eV": 1.64, "below_conduction_band_eV": 4.55}, {"charges": "+1/0", "above_valence_band_eV": 1.81, "below_conduction_band_eV": 4.38}, {"charges": "0/-1", "above_valence_band_eV": 2.13, "below_conduction_band_eV": 4.06}, {"charges": "-1/-2", "above_valence_band_eV": 3.4, "below_conduction_band_eV": 2.79}, {"charges": "-2/-3", "above_valence_band_eV": 3.99, "below_conduction_band_eV": 2.2}, {"charges": "-3/-4", "above_valence_band_eV": 4.59, "below_conduction_band_eV": 1.6}], "formation_energy_with_fermi_level_at_valence_band_top_eV": {"+3": 1.57, "+2": 1.66, "+1": 3.29, "0": 5.1, "-1": 7.23, "-2": 10.63, "-3": 14.62, "-4": 19.22}, "formation_energy_with_fermi_level_in_mid_gap_eV": 4.13, "growth_for_these_energies": {"favours_the_defect": "most", "chemical_potentials_from_elements_at_0_K_eV": {"Ge": -5.24}, "in_equilibrium_with": ["O₂ gas at 1000 K and 1 bar", "solid Li₂O from the Materials Project"]}, "opposite_growth": {"chemical_potentials_from_elements_at_0_K_eV": {"Ge": 0.0}, "in_equilibrium_with": ["elemental Ge"], "adds_to_formation_energy_eV": 5.24}, "unpaired_electrons": {"+3": 1, "+2": 0, "+1": 1, "0": 0, "-1": 1, "-2": null, "-3": 1, "-4": 0}, "capture_of_a_carrier": {"charge_before": -2, "captures": "hole", "zero_phonon_line_eV": 3.4, "relaxation_energy_eV": 1.15, "mean_phonon_energy_meV": null, "huang_rhys_factor": null, "classical_barrier_to_nonradiative_capture_eV": null, "emission_peak_if_radiative_eV": 2.25, "emission_width_at_300_K_eV": 0.66}}, "ground_state": {"method": "r²SCAN", "program": "our DFT code", "energy_above_hull_meV_per_atom": 0, "magnetic_order": "none"}, "notes_on_the_results": {"notes": ["Aligned by the mean electrostatic potential, HSE06's valence-band top lies 0.83 eV below r²SCAN's, and its conduction-band bottom 0.31 eV above r²SCAN's, whose gap is 5.05 eV with the supercell's settings. Unless it is said below, a deep level stays put while those edges move, so its depth changes by that edge's shift.", "At a charge of −4, one Li atom nearby moves 1.9 Å towards the site, and then has 3 O at 1.78 to 1.96 Å and 1 Li at 2.01 Å, while 3 other Li atoms move 1.2 to 1.8 Å towards the site. At a charge of −3, with one unpaired electron and 80% of the atoms' spin on two O, one Li atom nearby moves 2.5 Å, into the empty site, and then has 3 O at 1.78 to 1.94 Å and 1 Li at 2.06 Å, while one other Li atom moves 1.3 Å towards the site. At a charge of −2, one Li atom nearby moves 2.4 Å, into the empty site, and then has 4 O at 1.77 to 2.01 Å, while one other Li atom moves 1.5 Å towards the site, and two O have formed a bond of 1.52 Å. At a charge of −1, with one unpaired electron and 91% of the atoms' spin on three O, one Li atom nearby moves 3.0 Å, into the empty site, and then has 3 O at 1.71 to 1.86 Å, and two O have formed a bond of 1.42 Å. At a charge of 0, one Li atom nearby moves 2.8 Å, into the empty site, and then has 3 O at 1.72 to 1.95 Å, and 3 atoms have between them formed 2 O–O bonds of 1.45 to 1.50 Å.", "At a charge of −2 the defect can capture a hole from the valence-band top, which frees 3.40 eV. The atoms then rearrange, by 9.1 amu^½ Å in mass-weighted distance, and give 1.15 eV to phonons, so the emission peaks at 2.25 eV. Of that relaxation, 0.45 eV is the correction for the cell's size, mostly for the ions' polarisation beyond it. The motion and its forces are only those within the cell. An atom moves by 1.5 Å or more, so that distance is too long if a like site lies nearer. By the forces that set off that motion, the phonons' mean energy is 52 meV, and so the Huang–Rhys factor is 22. That makes the band 0.57 eV wide at half its height in the cold, and 0.66 eV at 300 K. The two states' parabolas cross 1.1 eV up, which is the classical barrier to capture without light. Any error in HSE06's gap passes into these energies. One pair of parabolas doesn't describe so long a move, so the phonons' energy, the Huang–Rhys factor and the barrier can't be trusted. The hole is taken from its band's edge, though by this method it first traps itself in this crystal, by 0.81 eV, which would lower the zero-phonon line by as much. In our tests in GaN, this method's emission peaks were 0.15 to 0.9 eV too low.", "At a charge of −2 or above, the vacancy's holes can bond the anions around it in many ways. So further starting structures brought those anions together, or moved one towards the empty site. The most promising new structures, if any, were also relaxed in r²SCAN, and count where it finds them clearly lower. A still lower one isn't ruled out. The spin isn't settled, since with two unpaired electrons the charge of −2 lies only about 0.08 eV higher than with none. That near the valence-band top, and at so high a charge, (+3/+2) may not lie in the gap at all, given the error of the correction for the cell's size.", "With the Fermi level at the conduction-band bottom, Li on Ge's site and a distant vacancy of Li together cost 1.6 eV less, so there this vacancy may turn into such a pair.", "With the Fermi level at the valence-band top, the formation energy is 2.85 eV at a charge of +4. By these runs that charge is never stable, and in a larger cell the defect may not keep it.", "O₂ is taken as no richer than at 1000 K and 1 bar, and all else is at 0 K. With the Fermi level less than 1.39 eV below the conduction-band bottom its energy is below zero, so it would form until it had pushed the Fermi level back.", "The size correction reaches 5.8 eV, so the energy at a charge of +3, −2, −3 and −4 is less sure. The level (+3/+2) lies inside r²SCAN's own valence band, and would leave the gap if it moved with that edge to HSE06's. By this method, the last hole at a charge of +3 is bound hardly more deeply, if at all, than one that traps itself in the perfect crystal, which gains 0.81 eV with its self-interaction avoided. So it may belong or pass to the host, and that charge may not be stable. The charge +1 is stable by only 0.09 eV, which is within this method's error, so it may not be stable at all. Its structure at a charge of +3, +2 and +1 isn't described here, and may differ by bonds that are broken or made. Each charge's spin was chosen at a k-point that splits degenerate levels, and in PBEsol unless another came close there, so a higher one may be the true one. At a charge of −3, −2, −1 and 0 it has in effect become Li on Ge's site beside a vacancy of Li. No barrier to that change was calculated, so a plain vacancy may persist, with other levels. Only the nearest neighbours are listed, so longer bonds may be left out. HSE06 often makes so wide a gap too narrow, by a few tenths of an eV or, in the widest, by over 2 eV, so levels may lie further from one edge or both than is given, and one just inside the true gap may be missed. The edges' error also passes into the formation energies of charged states, and of those with a shallow or localised carrier.", "The remaining notes are on the crystal's structure and ground state.", "Learned potentials relaxed some other structures of this formula and put them higher, and DFT didn't calculate them, so one may still be lower."], "on_the_method": {"known_error": "This sort of defect wasn't checked systematically, but donors' levels deeper than 0.1 eV were 0.4 eV from measured ones on average, and anion vacancies' 0.6 eV; formation energies were 0.5 eV off for Schottky and Frenkel pairs, nearly all in halides, and a like calculation of neutral oxygen vacancies was 0.8 eV off."}}, "run_times": {"this_property": ["Our DFT code, r²SCAN single point (18 atoms, 60 k-points): 8 s on 4 vCPUs (Intel Xeon 6975P-C).", "Our DFT code, HSE06 single point (18 atoms, 32 k-points): 9 s on 16 vCPUs (AMD EPYC 9R45).", "Our DFT code, r²SCAN single point with band energies (18 atoms, 108 k-points, bands at 4 k-points): 9 s on 4 vCPUs (Intel Xeon 6975P-C).", "Our DFT code, r²SCAN DFPT Γ-point phonons, permittivity and Born charges with their ground state (18 atoms, 60 k-points, further k-points of its own for the field's response): 24 s on 16 vCPUs (AMD EPYC).", "pydefect, finite-size charge corrections, 65 runs: 2 to 4 s each on 4 vCPUs, summing to 3.4 min.", "Its runs, timed or not, include those on the perfect crystal, and any on an element, but not those behind its hull of competing phases."]}}